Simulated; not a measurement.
{"title": "Co-reactant's ligand exchange, on α-cristobalite SiO₂(101) with 4.9 single silanols per nm²: first W(NtBu)₂(NMe₂)₂ binds at O–H and loses NMe₂ as HNMe₂; and in this step H₂ replaces the grafted group's NMe₂ with H, releasing HNMe₂", "sort": "co-reactant's ligand exchange", "process": "Steps of this sort occur in a co-reactant's half-cycle of atomic layer deposition. These molecules and this surface are one of many combinations that were calculated for comparison, and need not be a working process.", "equation": "O–W(NtBu)₂(NMe₂)* + H₂ → O–WH(NtBu)₂* + HNMe₂", "notation": "A star marks what is bound to the surface. The atoms before a grafted atom count the surface's hydrogens that its ligands have taken, and it may be bonded to more. NtBu is tert-butylimido and NMe₂ is dimethylamido.", "surface": "α-cristobalite SiO₂(101) with 4.9 single silanols per nm², carrying the product of O–H* + W(NtBu)₂(NMe₂)₂ → O–W(NtBu)₂(NMe₂)* + HNMe₂. Its W atom is bonded to one O of the face's own", "molecules": ["W(NtBu)₂(NMe₂)₂, bis(tert-butylimido)bis(dimethylamido)tungsten (BTBMW)", "H₂, hydrogen", "HNMe₂, dimethylamine"], "series": [{"series": "on α-cristobalite SiO₂(101) with 4.9 single silanols per nm²: first W(NtBu)₂(NMe₂)₂ binds at O–H and loses NMe₂ as HNMe₂; and in this step HY replaces the grafted group's NMe₂ with Y, releasing HNMe₂", "what_changes": "the molecule HY", "here": "H₂"}], "method": {"slab": "The slab was cut from the bulk crystal, with two sheets of tetrahedra. Its lowest layers are held at the bulk's places, and their cut bonds are capped with H. Its top was annealed with the learned potential PET-MAD-S 1.6, and r²SCAN+rVV10 then chose among several forms. The cell has r²SCAN+rVV10's own lattice constants. For this record DFT relaxed all but the 40 held atoms of the slab's 149 (WSi₃₂C₁₀H₃₉N₃O₆₄), in a periodic cell of 12.86 by 12.86 Å at 99° (1.63 nm²) that is 27.5 Å high. Any DFT that went into making the slab beforehand, as for its lattice constants, was done in our DFT code, another plane-wave PAW code.", "dft": "Plane-wave PAW DFT in VASP 6.6.1, with a cutoff of 500 eV, the Γ point alone, Gaussian smearing of 0.01 eV and a dipole correction. Each gas is one molecule in a box, at the same cutoff. The PAW datasets are VASP's C_GW_new, H_GW, N_GW_new, O_GW_new, Si and W_sv_GW, whose projectors are applied in real space on slabs. Structures were converged on r²SCAN+rVV10's own forces, to 0.03 eV/Å unless a doubt says otherwise, by our optimiser, in which a learned potential only chooses the next point. Each energy is then a single point from a fresh start, with its total moment held at a whole number. Where a closed shell on a slab had orbitals that polarise easily, or a narrow gap, a start with opposed moments was tried too, and a triplet if that won, if the gap was narrow or, in r²SCAN+rVV10, if one atom had filled and empty levels close together. A molecule with a small gap was tried at other total moments. Other methods began from r²SCAN+rVV10's moments, and on a slab kept an open shell's total. The lowest state is given, and that search can miss a lower one. The values in HSE06-D3(BJ), rev-vdW-DF2 and RPBE are such single points on r²SCAN+rVV10's structures, and not those methods' own minima or saddles. RPBE has no dispersion term, so can put a state that dispersion binds, as it does a large adsorbed molecule, far too high. The values on a finer k-mesh are single points on the same structures. Short launches in RPBE start each run, seed its spins, and print the charges of r²SCAN+rVV10's orbitals, which they then hold still. Their energies and forces, of which VASP can warn, aren't used.", "search": "Paths were searched with the potential PET-MAD (PET-MAD-S 1.6, learned from r²SCAN without spin), with D3(BJ) added. From 1 choice of reacting atoms it relaxed 221 poses with the bonds half made, tried to climb from 32 of them to saddles, and drove the bonds from 20 other starts, and found 52 paths, repeats included. A second learned potential made 135 further searches for saddles and relaxed 200 poses of the adsorbed gas. The path that is given began as the second potential's proposal. 4 of the lowest paths were then tried in DFT. The record gives one that runs downhill from the gas if there is one, and otherwise the lowest, preferring those without side reactions. Each saddle has a negative curvature in DFT, and was followed down on both sides. A lower path, or another reaction altogether, may exist. Any barrier between the gas and the path's start wasn't searched for in DFT.", "zero_point_terms": "They are harmonic, from the vibrations of 15 atoms at and around the reacting bonds, with all the others held. Each is for r²SCAN+rVV10's own states, and needn't suit a method whose value is between others. DFT's are from central differences of 0.03 Å, which soften the turning of an X–H, so that a free H₂'s or HF's reads up to about 200i cm⁻¹. "}, "known_errors": ["This sort of step missed our check against measurements. Against 4 measured apparent activation energies, of silanes with silica's OH and of water with Al–CH₃, with zero-point terms added, r²SCAN+rVV10 was off by 0.27 eV on average (31% of their mean size), and too low in 2. On the same structures the error was 0.26 eV (30%) in HSE06-D3(BJ), 0.28 eV (33%) in rev-vdW-DF2, 0.48 eV (56%) in RPBE. Of 5 differences over 0.3 eV between those cases, r²SCAN+rVV10 had the right sign in 3, and was off by 0.45 eV (55%) on average. One reference was measured in supercritical CO₂, and one is our slope through two measured rates. No barrier of a metal precursor, or on a nitride, was checked. As a rough test of energies, one molecule's ligand exchanges in r²SCAN+rVV10 released this share of a whole cycle's measured heat, which includes the film's condensation: 72% for Al₂O₃. These checks, and any counts of repeated searches, are from calculations in our DFT code, another code. On our DFT code's structures for 81 cases, VASP's barriers and energies differed from that code's by a mean 0.016 eV in r²SCAN+rVV10 (1.4% of their mean size), by 0.009 eV or less in HSE06-D3(BJ) and RPBE (under 1%), and by 0.031 eV in rev-vdW-DF2 (3%). In the 38 quickest of 64 cases that were repeated whole, r²SCAN+rVV10's values differed by a median 0.013 eV (1%). But three of those searches ended with another path or site, and had values up to fourfold, or 1.5 eV, apart.", "In 97 random steps of this kind, searched with one potential, a second search with twice the tries found a path more than 0.1 eV lower, or one with no barrier, in 16, where barriers averaged 0.9 eV. Three slower ones hadn't ended, and neither search can find a mechanism that wasn't among its routes.", "In our DFT code, a finer k-mesh moved barriers and reaction energies by under 0.01 eV on average (under 1%), and by 0.17 eV at most.", "Energies are electronic ones, extrapolated to no smearing, with no zero-point, thermal or entropy terms and no spin–orbit coupling. They hold for this slab and coverage, and the slab's size wasn't varied for this case."], "reacting_bonds": {"site_and_mechanism": "at the grafted W, with the molecule's hydrogen going straight to the NMe₂", "bonds_to_form": ["H151–N142", "W112–H150"], "bonds_to_break": ["H150–H151"], "bonds_free_to_break_or_stay": ["W112–N142"]}, "outcome": "One saddle was found on the path.", "values": [{"quantity": "barrier", "definition": "The energy of the saddle less that of the adsorbed complex. The path itself starts 0.03 eV above the latter, and no barrier between those two was calculated.", "eV": {"r²SCAN+rVV10": 1.34, "HSE06-D3(BJ)": 1.39, "rev-vdW-DF2": 1.39, "RPBE": 1.7, "r²SCAN+rVV10 on a finer k-mesh": 1.34}, "agreement": "The slab's 3 methods with dispersion span 0.05 eV, or 4% of r²SCAN+rVV10's value.", "zero_point_term_to_add_eV": {"r²SCAN+rVV10": 0.07}}, {"quantity": "saddle's energy from the gas", "definition": "The energy of the saddle less that of the reactants apart. It's negative where the saddle lies below the gas's level.", "eV": {"r²SCAN+rVV10": 1.26, "HSE06-D3(BJ)": 1.28, "rev-vdW-DF2": 1.3, "RPBE": 1.7, "r²SCAN+rVV10 on a finer k-mesh": 1.26}, "agreement": "The slab's 3 methods with dispersion agree on the sign, and span 0.04 eV, or 3% of r²SCAN+rVV10's value. RPBE, without dispersion, has the same sign as r²SCAN+rVV10.", "zero_point_term_to_add_eV": {"r²SCAN+rVV10": 0.12}}, {"quantity": "reverse barrier", "definition": "The energy of the saddle less that of the path's end.", "eV": {"r²SCAN+rVV10": 1.6, "HSE06-D3(BJ)": 1.67, "rev-vdW-DF2": 1.5, "RPBE": 1.4, "r²SCAN+rVV10 on a finer k-mesh": 1.6}, "agreement": "The slab's 3 methods with dispersion span 0.17 eV, or 11% of r²SCAN+rVV10's value.", "zero_point_term_to_add_eV": {"r²SCAN+rVV10": -0.21}}, {"quantity": "adsorption energy", "definition": "The energy of the adsorbed complex less that of the reactants apart. It's negative where the gas binds, before it reacts. Only places near the reacting sites were searched.", "eV": {"r²SCAN+rVV10": -0.08, "HSE06-D3(BJ)": -0.11, "rev-vdW-DF2": -0.09, "RPBE": 0.0, "r²SCAN+rVV10 on a finer k-mesh": -0.08}, "agreement": "The slab's 3 methods with dispersion agree on the sign, and span 0.03 eV.", "zero_point_term_to_add_eV": {"r²SCAN+rVV10": 0.06}}, {"quantity": "reaction energy", "definition": "The energy of the products apart less that of the reactants apart. It's negative where the step releases energy. The surface after was relaxed from this path's end, and may not be in its lowest form.", "eV": {"r²SCAN+rVV10": 0.92, "HSE06-D3(BJ)": 0.81, "rev-vdW-DF2": 0.95, "RPBE": 0.42, "r²SCAN+rVV10 on a finer k-mesh": 0.92}, "agreement": "The slab's 3 methods with dispersion agree on the sign, and span 0.14 eV, or 15% of r²SCAN+rVV10's value. RPBE, without dispersion, has the same sign as r²SCAN+rVV10.", "zero_point_term_to_add_eV": {"r²SCAN+rVV10": 0.21}}, {"quantity": "reaction energy to the lowest product found", "definition": "The same equation's energy, to the lowest product of a separate search over sites and conformers, which a learned potential proposed and DFT relaxed. No path to that product was calculated. This case's series take this value. Its route or site, before it relaxed: at the grafted W, with the molecule's hydrogen going straight to the NMe₂. In it W112 is bonded to H150, N117, N131 and O98; H150 is bonded to W112.", "eV": {"r²SCAN+rVV10": 0.83, "HSE06-D3(BJ)": 0.77, "rev-vdW-DF2": 0.85, "RPBE": 0.4, "r²SCAN+rVV10 on a finer k-mesh": 0.83}, "agreement": "The slab's 3 methods with dispersion agree on the sign, and span 0.08 eV, or 10% of r²SCAN+rVV10's value. RPBE, without dispersion, has the same sign as r²SCAN+rVV10."}, {"quantity": "reaction energy before anything leaves", "definition": "The energy of the path's end less that of the reactants apart.", "eV": {"r²SCAN+rVV10": -0.34, "HSE06-D3(BJ)": -0.39, "rev-vdW-DF2": -0.21, "RPBE": 0.3, "r²SCAN+rVV10 on a finer k-mesh": -0.34}, "agreement": "The slab's 3 methods with dispersion agree on the sign, and span 0.18 eV, or 53% of r²SCAN+rVV10's value. RPBE, without dispersion, has the opposite sign to r²SCAN+rVV10.", "zero_point_term_to_add_eV": {"r²SCAN+rVV10": 0.33}}, {"quantity": "desorption energy of what leaves", "definition": "The energy of the products apart less that of the path's end. It includes the surface's relaxation afterwards, and no barrier to it was searched for.", "eV": {"r²SCAN+rVV10": 1.26, "HSE06-D3(BJ)": 1.19, "rev-vdW-DF2": 1.16, "RPBE": 0.11, "r²SCAN+rVV10 on a finer k-mesh": 1.26}, "agreement": "The slab's 3 methods with dispersion agree on the sign, and span 0.10 eV, or 8% of r²SCAN+rVV10's value. RPBE, without dispersion, has the same sign as r²SCAN+rVV10.", "zero_point_term_to_add_eV": {"r²SCAN+rVV10": -0.12}}], "rate_constants": {"about": "log₁₀ of rates in s⁻¹ over one saddle at one site, by harmonic transition-state theory. Each takes its method's energies, and r²SCAN+rVV10's quantum vibrations of the atoms that the zero-point terms cover, with those under 50 cm⁻¹ raised to that. The spread is that of the methods with dispersion. It isn't the whole error, since tunnelling, other paths, anharmonic motion and the other atoms' entropy are left out. None is given where a barrier is too low for the theory, or from a molecule that the method binds by under 3kT. They haven't been checked against measurements, and aren't rates of growth or etching.", "tables": [{"of": "From the gas over the saddle. It's for a free site and an ideal gas at 1 Torr, and holds while adsorbed molecules mostly desorb again. None is given where they would mostly fill the site.", "rates": [{"celsius": 100, "log10_per_second": {"r²SCAN+rVV10": -14.2, "HSE06-D3(BJ)": -14.5, "rev-vdW-DF2": -14.7, "RPBE": -20.2}, "spread_in_decades": 0.5}, {"celsius": 200, "log10_per_second": {"r²SCAN+rVV10": -10.4, "HSE06-D3(BJ)": -10.7, "rev-vdW-DF2": -10.9, "RPBE": -15.2}, "spread_in_decades": 0.5}, {"celsius": 300, "log10_per_second": {"r²SCAN+rVV10": -8.0, "HSE06-D3(BJ)": -8.2, "rev-vdW-DF2": -8.3, "RPBE": -11.9}, "spread_in_decades": 0.3}, {"celsius": 400, "log10_per_second": {"r²SCAN+rVV10": -6.3, "HSE06-D3(BJ)": -6.5, "rev-vdW-DF2": -6.6, "RPBE": -9.6}, "spread_in_decades": 0.3}]}, {"of": "Backwards from the path's end over the saddle. The molecule can desorb instead, so this doesn't rank gases by how readily they react.", "rates": [{"celsius": 100, "log10_per_second": {"r²SCAN+rVV10": -5.3, "HSE06-D3(BJ)": -6.2, "rev-vdW-DF2": -4.0, "RPBE": null}, "spread_in_decades": 2.2}, {"celsius": 200, "log10_per_second": {"r²SCAN+rVV10": -1.2, "HSE06-D3(BJ)": -1.9, "rev-vdW-DF2": -0.2, "RPBE": null}, "spread_in_decades": 1.7}, {"celsius": 300, "log10_per_second": {"r²SCAN+rVV10": 1.5, "HSE06-D3(BJ)": 0.9, "rev-vdW-DF2": 2.3, "RPBE": null}, "spread_in_decades": 1.4}, {"celsius": 400, "log10_per_second": {"r²SCAN+rVV10": 3.4, "HSE06-D3(BJ)": 2.9, "rev-vdW-DF2": 4.1, "RPBE": null}, "spread_in_decades": 1.2}]}]}, "notes": ["HSE06-D3(BJ)'s exact exchange is on VASP's coarser grid (PRECFOCK = Fast). "], "states": {"about": "All of these are r²SCAN+rVV10's, unless a key names another method. An atom's number is its place in the cell, and a bonded neighbour is any atom within about 1.3 times the sum of the covalent radii, which at a saddle can be a mere contact. Energies count from the surface before the step, with any arriving gas far away. An imaginary wavenumber is from DFT's curvature along a direction that the optimiser's model gave, so its size is roughly a lower limit. Stiff vibrations are the harmonic ones above 1300 cm⁻¹, of the atoms around the reacting bonds alone. A slab's gap and edges are those of the whole thin slab at its k-points, surface states and underside included, so they aren't the material's own. Where a molecule has no bound empty level, its LUMO is a state of its box. The dipole is the whole cell's, and is positive where its positive end is on top. Bader's charges are from VASP's smooth valence density, in basins that critic2 found, and in tests lay up to 0.23 e from those of our DFT code (about 6% of Si's, and 10% of H's). ", "in_order": [{"state": "the surface before the step", "is": "a minimum", "lengths_Å": {"W112–N142": 1.94}, "bonded_neighbours_Å": {"W112": "N117 1.75, N131 1.79, N142 1.94, O98 1.91", "N142": "C143 1.45, C141 1.46, W112 1.94"}, "bader_charges_e": {"W112": 2.5, "N142": -1.24}, "gap_eV": {"r²SCAN+rVV10": 4.19, "HSE06-D3(BJ)": 5.08}, "band_edges_from_the_vacuum_eV": {"r²SCAN+rVV10": {"highest_filled": -5.58, "lowest_empty": -1.39}, "HSE06-D3(BJ)": {"highest_filled": -6.15, "lowest_empty": -1.07}}, "dipole_e_Å": 0.42}, {"state": "the arriving gas", "is": "a molecule of H₂", "lengths_Å": {"H150–H151": 0.74}, "stiff_vibrations_per_cm": [4388], "bonded_neighbours_Å": {"H150": "H151 0.74", "H151": "H150 0.74"}, "bader_charges_e": {"H150": 0.0, "H151": 0.0}, "homo_lumo_gap_eV": {"r²SCAN+rVV10": 10.86, "HSE06-D3(BJ)": 11.46}}, {"state": "the adsorbed complex", "is": "a minimum off the path, the lowest that was found with the gas whole, which may lie at another site", "energy_eV": -0.08, "lengths_Å": {"H150–H151": 0.75, "H150–O106": 2.58, "H151–H111": 2.29}, "bonded_neighbours_Å": {"O106": "H109 1.00, Si82 1.62", "H111": "O108 0.96", "H150": "H151 0.75", "H151": "H150 0.75"}, "bader_charges_e": {"O106": -1.5, "H111": 0.66, "H150": 0.04, "H151": -0.04, "sum over the atoms from the gas": 0.0}, "gap_eV": {"r²SCAN+rVV10": 4.2, "HSE06-D3(BJ)": 5.09}, "dipole_e_Å": 0.46}, {"state": "the path's start", "is": "a minimum", "energy_eV": -0.05, "lengths_Å": {"H151–N142": 2.97, "W112–H150": 4.16, "H150–H151": 0.75, "W112–N142": 1.94}}, {"state": "the saddle", "is": "a saddle", "energy_eV": 1.26, "lengths_Å": {"H151–N142": 1.48, "W112–H150": 1.92, "H150–H151": 0.94, "W112–N142": 2.1}, "angles_deg": {"H150–H151–N142": 148, "W112–N142–H151": 62, "H151–H150–W112": 75, "N142–W112–H150": 71}, "imaginary_wavenumber_per_cm": 1056, "bonded_neighbours_Å": {"W112": "N117 1.74, N131 1.81, N142 2.10, H151 1.92, H150 1.92, O98 1.92", "N142": "C143 1.45, C141 1.46, W112 2.10", "H150": "H151 0.94, W112 1.92", "H151": "H150 0.94, W112 1.92"}, "bader_charges_e": {"W112": 2.5, "N142": -1.25, "H150": -0.28, "H151": 0.24}, "gap_eV": {"r²SCAN+rVV10": 3.28, "HSE06-D3(BJ)": 4.19}, "dipole_e_Å": 0.52}, {"state": "the path's end", "is": "a minimum", "energy_eV": -0.34, "lengths_Å": {"H151–N142": 1.02, "W112–H150": 1.71, "H150–H151": 2.24, "W112–N142": 2.32}, "bonded_neighbours_Å": {"W112": "H150 1.71, N117 1.74, N131 1.80, N142 2.32, O98 1.96", "N142": "H151 1.02, C143 1.47, C141 1.48, W112 2.32", "H150": "W112 1.71", "H151": "N142 1.02"}, "bader_charges_e": {"W112": 2.36, "N142": -1.2, "H150": -0.34, "H151": 0.45}, "gap_eV": {"r²SCAN+rVV10": 4.08, "HSE06-D3(BJ)": 4.99}, "dipole_e_Å": 0.45}, {"state": "the surface after the step", "is": "a minimum", "lengths_Å": {"W112–H150": 1.7}, "stiff_vibrations_per_cm": [2027], "bonded_neighbours_Å": {"W112": "H150 1.70, N117 1.74, N131 1.79, O98 1.89", "H150": "W112 1.70"}, "bader_charges_e": {"W112": 2.31, "H150": -0.31}, "gap_eV": {"r²SCAN+rVV10": 3.75, "HSE06-D3(BJ)": 4.72}, "band_edges_from_the_vacuum_eV": {"r²SCAN+rVV10": {"highest_filled": -6.27, "lowest_empty": -2.53}, "HSE06-D3(BJ)": {"highest_filled": -6.88, "lowest_empty": -2.15}}, "dipole_e_Å": 0.35}, {"state": "the leaving gas", "is": "a molecule of C₂H₇N", "lengths_Å": {"H151–N142": 1.01}, "bonded_neighbours_Å": {"N142": "H151 1.01, C143 1.45, C141 1.45", "H151": "N142 1.01"}, "bader_charges_e": {"N142": -1.14, "H151": 0.39}, "homo_lumo_gap_eV": {"r²SCAN+rVV10": 5.13, "HSE06-D3(BJ)": 5.61}}]}, "structures": {"about": "Positions in Å of the reacting groups and the atoms that hold them, with the vacuum along +z. The slab is periodic in its plane, so two bonded atoms may be printed a cell apart. The minima and saddles are r²SCAN+rVV10's.", "the path's start": "O98 1.29 11.35 13.72; W112 1.31 11.57 15.62; N117 2.00 10.15 16.37; N131 2.13 13.10 16.03; C141 -1.36 10.58 16.41; N142 -0.52 11.76 16.23; C143 -1.18 12.97 16.68; H144 -0.85 9.68 16.06; H145 -2.29 10.69 15.83; H146 -1.63 10.45 17.47; H147 -1.45 12.89 17.74; H148 -2.11 13.13 16.11; H149 -0.53 13.83 16.54; H150 0.21 11.91 19.62; H151 0.57 11.74 18.99", "the saddle": "O98 1.30 11.24 13.86; W112 1.49 11.46 15.76; N117 2.30 10.05 16.39; N131 2.48 12.97 15.84; C141 -1.07 9.79 15.82; N142 -0.55 11.12 16.09; C143 -1.55 12.18 16.01; H144 -0.33 9.04 16.10; H145 -1.31 9.66 14.75; H146 -1.99 9.62 16.39; H147 -2.40 11.96 16.68; H148 -1.93 12.29 15.00; H149 -1.11 13.13 16.32; H150 1.06 11.96 17.56; H151 0.29 11.50 17.25", "the path's end": "O98 1.19 11.24 13.87; W112 1.64 11.46 15.76; N117 2.45 10.15 16.58; N131 2.63 12.96 15.81; C141 -0.60 9.16 15.27; N142 -0.45 10.46 15.96; C143 -1.55 11.38 15.65; H144 0.24 8.52 15.52; H145 -0.62 9.32 14.19; H146 -1.54 8.68 15.56; H147 -2.53 10.89 15.76; H148 -1.45 11.73 14.62; H149 -1.50 12.25 16.31; H150 0.82 12.11 17.12; H151 -0.46 10.28 16.96"}, "run_times": ["search for the lowest product with the learned potential PET-MAD and D3(BJ), 2 runs (151 to 159 atoms): 640 to 1,139 s each on 16 vCPUs (AMD EPYC).", "first guesses at the step's saddles with the learned potential PET-MAD and D3(BJ), 2 runs (151 to 159 atoms): 712 to 1,074 s each on 16 vCPUs (AMD EPYC).", "relaxations with a learned potential, and not DFT, 3 runs (141 to 151 atoms): 25 to 53 s each on one shared H100.", "checks of the proposed structures with the learned potential PET-MAD and D3(BJ), 3 runs (151 to 159 atoms): 117 to 403 s each on 8 vCPUs (AMD EPYC, Intel Xeon).", "r²SCAN+rVV10 relaxation in VASP, with the learned potential PET-MAD choosing the steps (112 atoms): 765 s on 16 vCPUs (AMD EPYC).", "r²SCAN+rVV10 single point in VASP, after a rough start in RPBE, 25 runs (112 to 151 atoms): 283 to 2,870 s each on 32 vCPUs (AMD EPYC, Intel Xeon).", "r²SCAN+rVV10 relaxation of a molecule in VASP, with the learned potential PET-MAD choosing the steps, 6 runs (2 to 47 atoms): 76 to 4,562 s each on 8 vCPUs (AMD EPYC, Intel Xeon).", "r²SCAN+rVV10 single point of a molecule in VASP, after a rough start in RPBE, 6 runs (2 to 47 atoms): 32 to 547 s each on 8 vCPUs (AMD EPYC, Intel Xeon).", "r²SCAN+rVV10 relaxation in VASP, with the learned potential PET-MAD choosing the steps, 15 runs (141 to 151 atoms): 584 to 3,594 s each on 32 vCPUs (AMD EPYC, Intel Xeon).", "search for the step's paths with the learned potential PET-MAD and D3(BJ) (151 atoms): 6,025 s on 16 vCPUs (AMD EPYC).", "searches for saddles and their ends with a learned potential, and not DFT, 3 runs (151 atoms): 12 to 83 s each on one shared H100.", "turning groups about their bonds, with no energies: 5 s on 4 vCPUs (AMD EPYC).", "r²SCAN+rVV10 search for saddles and their ends in VASP, with the learned potential PET-MAD choosing the steps (151 atoms): 8,926 s on 32 vCPUs (AMD EPYC).", "rev-vdW-DF2 single point in VASP, after a rough start in RPBE, 6 runs (141 to 151 atoms): 667 to 1,468 s each on 16 vCPUs (AMD EPYC, Intel Xeon).", "RPBE single point in VASP, after a rough start in RPBE, 6 runs (141 to 151 atoms): 471 to 992 s each on 16 vCPUs (AMD EPYC, Intel Xeon).", "HSE06-D3(BJ) single point in VASP, after a rough start in RPBE, 6 runs (141 to 151 atoms): 2,446 to 5,502 s each on 32 vCPUs (AMD EPYC, Intel Xeon).", "rev-vdW-DF2 single point of a molecule in VASP, after a rough start in RPBE, 2 runs (2 to 10 atoms): 25 to 63 s each on 8 vCPUs (AMD EPYC).", "RPBE single point of a molecule in VASP, after a rough start in RPBE, 2 runs (2 to 10 atoms): 20 to 35 s each on 8 vCPUs (AMD EPYC).", "HSE06-D3(BJ) single point of a molecule in VASP, after a rough start in RPBE, 2 runs (2 to 10 atoms): 20 to 32 s each on 8 vCPUs (AMD EPYC).", "r²SCAN+rVV10 force constants by finite differences in VASP, 5 runs (141 to 151 atoms): 4,095 to 10,677 s each on 32 vCPUs (AMD EPYC, Intel Xeon).", "r²SCAN+rVV10 force constants by finite differences in VASP, 2 runs (2 to 10 atoms): 261 to 2,690 s each on 8 vCPUs (AMD EPYC)."]}